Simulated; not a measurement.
{"formula": "CsZr2(PO4)3", "space_group": "R-3c", "property": "phonon spectrum", "method": {"name": "harmonic phonons by finite displacements in r²SCAN", "program": "The DFT code for the forces and phonopy 4.13 for the interpolation, with our own scripts for the force constants and sums", "known_error": "In our tests of r²SCAN on insulators without moments, the highest optical frequency at Γ, without any longitudinal shift, was typically 1.3% from the measured one (91 crystals) and the entropy at 298 K 1.2% (62), with nine in ten within about 6 and 4%, but one soft polar mode was 30% too low."}, "notes": ["The force constants are from frozen waves at 4 distinct wavevectors, on a superlattice that is at least 17 Å across.", "The LO–TO splitting is from Born charges and ε∞ found by perturbation theory with r²SCAN.", "The sums over the modes are given whether or not the crystal survives to each temperature, and leave out anharmonicity and thermal expansion.", "An instability between the calculated wavevectors could be missed, as could a weak one to a uniform strain.", "The Debye temperature is that of a Debye spectrum with the same mean frequency, and can lie far from the usual one, which rests on the sound waves.", "The dispersion's lines are in the reciprocal axes of the conventional cell, and run from Γ up to the wave that doubles the primitive cell. A point with * is interpolated, which is least sure for the lowest branches, and can make a real mode imaginary. At ζ = 0 the longitudinal modes have their shift for that direction. Only the lowest and the highest modes are listed, and … stands for the rest.", "Wavevectors q are in the reciprocal axes of the conventional cell.", "The remaining notes are on the crystal's structure and ground state.", "The gap in r²SCAN is typically 20 to 30% too narrow, by our tests."], "structure": {"cell": {"a": 8.619, "c": 25.093}, "sites": [["Cs", "6b", 0, 0, 0], ["Zr", "12c", 0, 0, 0.1531], ["P", "18e", 0.2823, 0, 0.25], ["O", "36f", 0.0262, 0.2051, 0.8965], ["O", "36f", 0.0674, 0.2177, 0.2032]], "relaxed_in": "r²SCAN", "starting_structure": "a measured one from the Crystallography Open Database"}, "values": {"has_imaginary_modes": false, "highest_frequency_cm-1": 1217, "optical_frequencies_at_gamma_cm-1": [45, 45, 55, 55, 67, 96, 104, 104, 113, 129, 129, 132, 133, 133, 134, 134, 140, 154, 157, 157, 161, 167, 168, 168, 172, 172, 175, 194, 204, 204, 208, 208, 237, 239, 239, 240, 261, 261, 268, 285, 285, 285, 287, 287, 293, 305, 305, 308, 308, 308, 363, 377, 377, 394, 394, 417, 420, 420, 424, 434, 434, 442, 452, 549, 549, 552, 552, 557, 557, 560, 566, 568, 580, 580, 581, 622, 626, 626, 629, 629, 641, 992, 992, 997, 997, 999, 999, 1005, 1007, 1007, 1016, 1020, 1024, 1024, 1034, 1034, 1043, 1043, 1045, 1046, 1046, 1070, 1178, 1188, 1217], "frequencies_at_zone_boundary_cm-1": {"q = (1/2, 0, 1/2)": [38, 38, 45, 45, 68, 68, 85, 85, 96, 96, 107, 107, 115, 115, 128, 128, 134, 134, 140, 140, 152, 152, 167, 167, 171, 171, 178, 178, 189, 189, 196, 196, 208, 208, 215, 215, 223, 223, 231, 231, 245, 245, 285, 285, 293, 293, 310, 310, 311, 311, 323, 323, 349, 349, 383, 383, 398, 398, 412, 412, 429, 429, 436, 436, 443, 443, 553, 553, 556, 556, 557, 557, 566, 566, 574, 574, 578, 578, 625, 625, 628, 628, 639, 639, 993, 993, 996, 996, 1000, 1000, 1003, 1003, 1016, 1016, 1027, 1027, 1030, 1030, 1046, 1046, 1048, 1048, 1056, 1056, 1177, 1177, 1197, 1197], "q = (0, 1/2, 1)": [38, 40, 42, 45, 61, 72, 74, 88, 93, 93, 97, 101, 103, 110, 113, 118, 128, 133, 136, 139, 146, 147, 156, 157, 160, 164, 170, 174, 192, 196, 199, 210, 211, 216, 225, 226, 233, 237, 248, 252, 256, 256, 284, 286, 287, 297, 305, 306, 307, 312, 323, 323, 330, 335, 383, 383, 387, 391, 413, 414, 429, 430, 434, 441, 442, 445, 548, 553, 555, 556, 557, 564, 566, 566, 571, 573, 577, 578, 622, 625, 627, 633, 638, 641, 992, 994, 996, 1000, 1000, 1003, 1004, 1005, 1010, 1014, 1024, 1031, 1031, 1032, 1043, 1043, 1046, 1052, 1054, 1055, 1165, 1190, 1196, 1197], "q = (0, 0, 3/2)": [41, 41, 41, 41, 74, 74, 99, 99, 99, 99, 108, 108, 120, 120, 120, 120, 141, 141, 141, 141, 143, 143, 159, 159, 177, 177, 178, 178, 178, 178, 197, 197, 217, 217, 217, 217, 227, 227, 227, 227, 251, 251, 288, 288, 293, 293, 293, 293, 305, 305, 305, 305, 385, 385, 385, 385, 402, 402, 425, 425, 428, 428, 428, 428, 452, 452, 554, 554, 554, 554, 564, 564, 567, 567, 567, 567, 573, 573, 628, 628, 628, 628, 633, 633, 994, 994, 994, 994, 1002, 1002, 1002, 1002, 1005, 1005, 1031, 1031, 1031, 1031, 1044, 1044, 1044, 1044, 1059, 1059, 1184, 1184, 1202, 1202]}, "dispersion_cm-1": {"(ζ, 0, 0)": {"ζ = 0": [0, 0, 0, 45, 45, 55, 58, 67, 96, 104, 104, 113, 129, 129, 132, 133, 133, 134, 134, 139, 154, 157, "…", 1070, 1162, 1178, 1188, 1217], "ζ = 3/4*": [39, 41, 43, 44, 61, 76, 85, 90, 93, 96, 104, 111, 117, 117, 121, "…", 1063, 1169, 1189, 1199, 1200], "ζ = 3/2": [38, 40, 42, 45, 61, 72, 74, 88, 93, 93, 97, 101, 103, 110, 113, "…", 1055, 1165, 1190, 1196, 1197]}, "(ζ, ζ, 0)": {"ζ = 0": [0, 0, 0, 45, 45, 55, 58, 67, 96, 104, 104, 113, 129, 129, 132, 133, 133, 134, 134, 139, 154, 157, "…", 1070, 1162, 1178, 1188, 1217], "ζ = 1/3*": [39, 40, 40, 43, 56, 64, 79, 85, 89, 91, 103, 107, 111, 117, 123, "…", 1055, 1173, 1182, 1192, 1200], "ζ = 1/2": [38, 40, 42, 45, 61, 72, 74, 88, 93, 93, 97, 101, 103, 110, 113, "…", 1055, 1165, 1190, 1196, 1197]}, "(0, 0, ζ)": {"ζ = 0": [0, 0, 0, 45, 45, 55, 55, 67, 96, 104, 104, 114, 129, 129, 132, 133, 133, 134, 134, 140, 157, 157, 157, 161, "…", 1070, 1151, 1188, 1205, 1217], "ζ = 3/4*": [37, 37, 44, 44, 62, 62, 67, 73, 99, 100, 109, 109, 117, 117, 124, 133, 133, 141, 141, 146, 152, 152, 160, "…", 1067, 1162, 1191, 1204, 1211], "ζ = 3/2": [41, 41, 41, 41, 74, 74, 99, 99, 99, 99, 108, 108, 120, 120, 120, 120, 141, 141, 141, 141, 143, 143, 159, 159, 177, 177, 178, 178, 178, 178, 197, 197, 217, 217, 217, 217, 227, 227, 227, 227, 251, 251, 288, 288, "…", 1031, 1031, 1031, 1031, 1044, 1044, 1044, 1044, 1059, 1059, 1184, 1184, 1202, 1202]}}, "density_of_states": {"bin_width_cm-1": 100, "percent_of_modes": [9, 19, 14, 11, 7, 11, 6, 0, 0, 4, 15, 3, 1]}, "mean_frequency_cm-1": 470, "mean_frequency_by_element_cm-1": {"Cs": 66, "Zr": 233, "P": 653, "O": 497}, "debye_temperature_of_the_mean_frequency_K": 901, "widest_gap_cm-1": 350, "branch_groups": [{"branches": 42, "range_cm-1": [0, 268], "kinetic_energy_percent": {"O": 56, "Zr": 20, "Cs": 14}}, {"branches": 24, "range_cm-1": [282, 452], "kinetic_energy_percent": {"O": 84, "Zr": 12}}, {"branches": 12, "range_cm-1": [547, 581], "kinetic_energy_percent": {"O": 60, "P": 37}}, {"branches": 6, "range_cm-1": [622, 641], "kinetic_energy_percent": {"O": 68, "P": 29}}, {"branches": 14, "range_cm-1": [991, 1034], "kinetic_energy_percent": {"O": 63, "P": 37}}, {"branches": 6, "range_cm-1": [1042, 1070], "kinetic_energy_percent": {"O": 93}}, {"branches": 4, "range_cm-1": [1151, 1217], "kinetic_energy_percent": {"O": 65, "P": 35}}], "zero_point_energy_meV_per_atom": 87.3, "vibrational_free_energy_meV_per_atom": {"50 K": 87, "100 K": 85, "200 K": 76, "298 K": 60, "600 K": -21, "1000 K": -181}, "vibrational_entropy_J_per_K_mol_atoms": {"50 K": 1.8, "100 K": 5.5, "200 K": 12.7, "298 K": 18.7, "600 K": 32.2, "1000 K": 43.8}, "isochoric_heat_capacity_J_per_K_mol_atoms": {"50 K": 3.3, "100 K": 7.6, "200 K": 13.3, "298 K": 16.7, "600 K": 21.7, "1000 K": 23.6}, "isochoric_specific_heat_at_298_K_J_per_g_K": 0.5, "mean_on_site_force_constant_N_per_m": {"Cs": 46, "Zr": 388, "P": 1006, "O": 344}, "rms_displacement_along_one_axis_at_298_K_Å": {"Cs": 0.146, "Zr": 0.065, "P": 0.07, "O": 0.105}, "rms_displacement_along_one_axis_at_0_K_Å": {"Cs": 0.049, "Zr": 0.033, "P": 0.039, "O": 0.062}, "rms_displacement_by_axis_at_298_K_Å": {"Cs": {"c": 0.08, "perpendicular to c": 0.17}, "Zr": {"c": 0.059, "perpendicular to c": 0.067}, "P": {"c": 0.066, "perpendicular to c": 0.072}, "O": {"c": 0.098, "perpendicular to c": 0.109}}}, "ground_state": {"method": "r²SCAN", "program": "dft", "energy_above_hull_meV_per_atom": 0, "magnetic_order": "none"}, "notes_on_the_results": {"notes": ["The optical frequencies at Γ are without the shift of the longitudinal modes, which takes none above the highest.", "The zone's boundary is listed only where a wave doubles the cell. The softest mode there has 85% of its kinetic energy on Cs and 10% on O, and moves the atoms mostly perpendicular to c. Cs moves furthest."]}, "run_times": {"this_property": ["r²SCAN single point (36 atoms, 32 k-points): 22 s on 4 vCPUs (AMD EPYC).", "r²SCAN single point, 85 runs: from 14 s (36 atoms, 32 k-points) to 40 s (72 atoms, 16 k-points) on 16 vCPUs, summing to 36 min.", "r²SCAN DFPT permittivity and Born charges with their ground state (36 atoms, 25 k-points, further k-points of its own for the field's response): 22 s on 16 vCPUs (AMD EPYC).", "phonopy, phonon spectrum and thermal properties from given force constants (36 atoms): 11 s on 4 vCPUs (AMD EPYC).", "phonopy, phonon density of states from given force constants (36 atoms): 5 s on 4 vCPUs (AMD EPYC).", "phonopy, phonon dispersion from given force constants (36 atoms): 2 s on 4 vCPUs (AMD EPYC).", "Together these used 9.9 vCPU-hours."]}}